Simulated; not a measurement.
{"title": "The residual resistivity of Zr3Al (L12) with vacancies on sites of Al, 5.8 for each 100 of all its sites, which is 23% of its Al sites", "composition, at.%": {"Zr": 79.6, "Al": 20.4}, "the perfect crystal": "Zr3Al (L12), Pm-3m (221)", "series": ["The residual resistivity of Zr3Al (L12) with vacancies on sites of Al", "The residual resistivity of Zr3Al (L12) with defects, about 6 for each 100 of all the crystal's sites", "The residual resistivity of aluminides with vacancies on sites of Al, about 6 for each 100 of all the crystal's sites"], "method": "The Kubo–Greenwood formula, summed by our own script on the levels and velocities of plane-wave PAW DFT in VASP 6.6.1, in r²SCAN, PBEsol and LDA, all on structures that PBEsol relaxed at 400 eV on 2×2×2 k-points. Each method has one self-consistent run on each cell, on 8 other inequivalent k-points, at 400 eV, with a Gaussian smearing of 0.1 eV and the PBE PAW datasets Al and Zr_sv. The runs have no spin, and no moments were tried. A periodic cell conducts perfectly by itself, so each one's conductivity, as a mean over directions, was summed with an added scattering rate η of 0.1 to 0.5 eV (a Lorentzian's half width), and fitted to 1/(ρ + aη) + cη. The result is the cells' mean ρ, and the extrapolation is our own. The atoms are at rest, so it leaves out phonons, as well as grain boundaries, surfaces, spin–orbit coupling and localisation beyond the cell.", "structures found by": "Three supercells of different shapes each had 156 Zr and 52 Al sites. In each, 12 random Al atoms were taken out. Each cell was shaken and relaxed on the learned potential PET-MAD, and PBEsol then relaxed its atoms and its cell. The disorder is frozen in, and wasn't annealed. We didn't calculate whether the crystal would hold so much, or would hold it in this form, so a real film may instead have other defects, clusters or a second phase.", "our tests": "We compared about 680 of our results with about 3 defects for each 100 sites, in PBEsol, with the dilute limit by another method and program, which they needn't match exactly. In hosts with ample carriers, about 530 defects with no spin gave a median of 0.99 times that limit, with four fifths between 0.78 and 1.22 times, and all between 0.3 and 2.5. Another 70 weak scatterers, whose limit is under 5 µΩ·cm, gave 0.8 to 2.3 times, and 34 that were run with spin 0.2 to 1.9. In semimetals and other hosts with few carriers, 46 gave 0.1 to 3.3 times. That leaves out the cases that we call unresolved and ten whose guests lay in another place, and no larger amount was compared. The functionals share these errors, so their spread is no bound on them.", "lab check": "This method narrowly passed its lab check on crystals. r²SCAN (or PBEsol, for three with moments) was off by a factor of 1.32 on average, where our limit for passing is 1.35, against the measured residual resistivities of 21 crystals with 2 to 26% of vacancies or solutes. It gave 0.6 to 1.3 times the measured value, but 3.5 times for one nitride whose perfect crystal is unstable. It put in the right order all ten pairs that differ only in amount, and whose measured values differ by over 20%. None had interstitials or exchanged atoms, and none was of NiAl, TiN, Ru, Mo, Rh or Ir.", "doubts": ["The perfect crystal should give zero, but gives 9.3 µΩ·cm in r²SCAN, 11 µΩ·cm in PBEsol and 10 µΩ·cm in LDA, as the fit can take low transitions between a crystal's own bands for scattering. This value may be too high by about as much.", "Some of these results are doubtful; see the notes after them."], "the methods' range, as % of their mean": 12, "the first cell": {"vectors, Å": [[0.001, -12.934, -8.625], [-0.002, -8.627, 12.944], [-17.25, 0.0, 0.003]], "atoms, Å": [["Al", -12.92, -17.27, 0.0], ["Al", -12.92, -17.25, 4.32], ["Al", -12.93, -12.93, -4.31], ["Al", -12.93, -12.92, 0.01], ["Al", -12.91, -12.93, 4.34], ["Al", -12.92, -12.92, 8.64], ["Al", -12.92, -8.62, -4.28], ["Al", -12.91, -8.63, 4.31], ["Al", -12.96, -4.33, -0.01], ["Al", -12.93, -4.33, 4.32], ["Al", -12.93, -8.62, 12.92], ["Al", -8.6, -12.92, -4.3], ["Al", -8.61, -12.96, 0.02], ["Al", -8.61, -12.93, 4.33], ["Al", -8.64, -8.63, 0.01], ["Al", -8.64, -8.62, 8.61], ["Al", -8.63, -4.31, -0.02], ["Al", -8.62, -4.33, 4.32], ["Al", -8.62, -21.54, 4.31], ["Al", -4.33, -17.25, 0.02], ["Al", -4.32, -12.95, 0.01], ["Al", -4.33, -12.94, 8.61], ["Al", -4.33, -8.64, -4.32], ["Al", -4.32, -8.63, 0.0], ["Al", -4.34, -8.64, 4.31], ["Al", -4.32, -8.62, 8.63], ["Al", -4.3, -4.31, -0.01], ["Al", -4.32, -4.29, 4.31], ["Al", -4.31, -12.91, -8.61], ["Al", -0.01, -17.27, 0.01], ["Al", -0.01, -17.26, 4.31], ["Al", -0.03, -12.93, -4.31], ["Al", -0.01, -12.93, 0.01], ["Al", -0.02, -12.93, 4.33], ["Al", -0.01, -12.92, 8.64], ["Al", -0.01, -8.62, -4.31], ["Al", -17.23, -8.6, 0.01], ["Al", -17.25, -8.62, 4.33], ["Al", 0.0, -4.32, 4.3], ["Al", -0.01, -8.65, 12.93], ["Zr", -12.93, -15.1, 2.17], ["Zr", -10.79, -15.09, 0.01], ["Zr", -10.8, -17.25, 2.15], ["Zr", -12.93, -15.1, 6.49], ["Zr", -10.77, -15.11, 4.33], ["Zr", -10.81, -17.24, 6.5], ["Zr", -12.93, -10.79, -2.16], ["Zr", -10.78, -10.79, -4.3], ["Zr", -10.78, -12.94, -2.15], ["Zr", -12.93, -10.8, 2.18], ["Zr", -10.76, -10.8, 0.01], ["Zr", -10.77, -12.95, 2.17], ["Zr", -12.93, -10.78, 6.48], ["Zr", -10.78, -10.8, 4.33], ["Zr", -10.77, -12.95, 6.49], ["Zr", -12.94, -10.78, 10.8], ["Zr", -10.77, -10.77, 8.63], ["Zr", -10.78, -4.31, -2.15], ["Zr", -12.93, -6.45, -2.18], ["Zr", -10.79, -6.47, -4.31], ["Zr", -10.76, -8.61, -2.15], ["Zr", -12.94, -6.46, 2.16], ["Zr", -10.76, -6.45, -0.01], ["Zr", -10.77, -8.63, 2.16], ["Zr", -12.94, -6.48, 6.48], ["Zr", -10.78, -6.46, 4.31], ["Zr", -10.77, -8.62, 6.46], ["Zr", -12.93, -19.39, 2.17], ["Zr", -10.74, -6.45, 8.63], ["Zr", -10.75, -8.61, 10.81], ["Zr", -12.94, -2.15, 2.16], ["Zr", -10.78, -2.15, 0.0], ["Zr", -10.78, -4.31, 2.15], ["Zr", -12.93, -15.09, -2.15], ["Zr", -10.78, -15.09, -4.31], ["Zr", -10.8, -4.32, 6.45], ["Zr", -12.93, -10.77, -6.46], ["Zr", -10.79, -19.4, 4.32], ["Zr", -10.78, -12.92, -6.46], ["Zr", -8.61, -15.08, 2.18], ["Zr", -6.46, -15.1, 0.02], ["Zr", -6.46, -17.24, 2.16], ["Zr", -8.61, -15.08, 6.47], ["Zr", -6.51, -15.12, 4.33], ["Zr", -6.49, -17.24, 6.51], ["Zr", -8.62, -10.81, -2.12], ["Zr", -6.48, -10.77, -4.32], ["Zr", -6.48, -12.94, -2.14], ["Zr", -8.62, -10.8, 2.15], ["Zr", -6.47, -10.78, 0.01], ["Zr", -6.47, -12.96, 2.18], ["Zr", -8.62, -10.78, 6.48], ["Zr", -6.48, -10.76, 4.32], ["Zr", -6.47, -12.97, 6.47], ["Zr", -8.62, -10.76, 10.81], ["Zr", -6.46, -10.76, 8.63], ["Zr", -6.47, -4.33, -2.16], ["Zr", -8.63, -6.48, -2.13], ["Zr", -6.44, -6.48, -4.32], ["Zr", -6.47, -8.62, -2.14], ["Zr", -8.63, -6.45, 2.14], ["Zr", -6.48, -6.47, -0.01], ["Zr", -6.46, -8.63, 2.14], ["Zr", -8.62, -6.46, 6.46], ["Zr", -6.45, -6.45, 4.31], ["Zr", -6.47, -8.62, 6.48], ["Zr", -8.61, -19.42, 2.14], ["Zr", -6.48, -6.46, 8.64], ["Zr", -6.48, -8.61, 10.79], ["Zr", -8.63, -2.16, 2.15], ["Zr", -6.48, -2.16, -0.01], ["Zr", -6.48, -4.31, 2.15], ["Zr", -8.62, -15.07, -2.19], ["Zr", -6.49, -15.11, -4.32], ["Zr", -6.45, -4.31, 6.44], ["Zr", -8.62, -10.81, -6.45], ["Zr", -6.48, -19.41, 4.33], ["Zr", -6.49, -12.92, -6.49], ["Zr", -4.33, -15.1, 2.16], ["Zr", -2.16, -15.1, 0.02], ["Zr", -2.13, -17.25, 2.16], ["Zr", -4.34, -15.13, 6.49], ["Zr", -2.13, -15.1, 4.32], ["Zr", -2.13, -17.24, 6.48], ["Zr", -4.32, -10.77, -2.14], ["Zr", -2.15, -10.76, -4.32], ["Zr", -2.15, -12.94, -2.14], ["Zr", -4.32, -10.76, 2.14], ["Zr", -2.16, -10.78, 0.01], ["Zr", -2.16, -12.95, 2.16], ["Zr", -4.33, -10.76, 6.48], ["Zr", -2.14, -10.75, 4.32], ["Zr", -2.15, -12.95, 6.48], ["Zr", -4.33, -10.78, 10.78], ["Zr", -2.2, -10.8, 8.62], ["Zr", -2.17, -4.31, -2.17], ["Zr", -4.32, -6.47, -2.16], ["Zr", -2.17, -15.09, 8.62], ["Zr", -2.16, -8.62, -2.15], ["Zr", -4.32, -6.47, 2.15], ["Zr", -2.18, -6.48, 0.0], ["Zr", -2.16, -8.62, 2.16], ["Zr", -4.32, -6.46, 6.47], ["Zr", -2.17, -6.47, 4.32], ["Zr", -2.19, -8.62, 6.45], ["Zr", -4.33, -19.4, 2.16], ["Zr", -2.19, -6.45, 8.64], ["Zr", -2.2, -8.62, 10.8], ["Zr", -4.32, -2.18, 2.14], ["Zr", -2.18, -2.14, -0.01], ["Zr", -2.18, -4.31, 2.17], ["Zr", -4.32, -15.12, -2.13], ["Zr", -2.14, -15.11, -4.31], ["Zr", -2.15, -4.32, 6.48], ["Zr", -4.33, -10.75, -6.49], ["Zr", -2.12, -19.43, 4.31], ["Zr", -2.14, -12.93, -6.48], ["Zr", -17.25, -15.09, 2.17], ["Zr", -15.09, -15.09, 0.01], ["Zr", -15.09, -17.25, 2.16], ["Zr", 0.0, -15.09, 6.47], ["Zr", -15.08, -15.09, 4.32], ["Zr", -15.09, -17.25, 6.47], ["Zr", 0.0, -10.78, -2.15], ["Zr", -15.09, -10.78, -4.31], ["Zr", -15.09, -12.94, -2.15], ["Zr", 0.0, -10.78, 2.16], ["Zr", -15.11, -10.8, 0.01], ["Zr", -15.09, -12.94, 2.17], ["Zr", 0.0, -10.78, 6.47], ["Zr", -15.09, -10.78, 4.33], ["Zr", -15.09, -12.93, 6.48], ["Zr", -17.25, -10.76, 10.76], ["Zr", -15.1, -10.8, 8.63], ["Zr", -15.09, -4.3, -2.19], ["Zr", 0.0, -6.47, -2.17], ["Zr", -15.1, -15.1, 8.63], ["Zr", -15.11, -8.62, -2.17], ["Zr", -17.25, -6.49, 2.18], ["Zr", -15.1, -6.46, 0.0], ["Zr", -15.11, -8.62, 2.18], ["Zr", -17.25, -6.46, 6.47], ["Zr", -15.1, -6.48, 4.33], ["Zr", -15.09, -8.63, 6.46], ["Zr", -17.24, -19.4, 2.17], ["Zr", -15.1, -6.45, 8.63], ["Zr", -15.09, -8.63, 10.8], ["Zr", -17.25, -2.14, 2.18], ["Zr", -15.07, -2.12, -0.01], ["Zr", -15.08, -4.31, 2.18], ["Zr", 0.0, -15.09, -2.14], ["Zr", -15.09, -15.09, -4.3], ["Zr", -15.1, -4.33, 6.49], ["Zr", -17.24, -10.77, -6.46], ["Zr", -15.09, -19.4, 4.31], ["Zr", -15.09, -12.93, -6.46]]}, "notes_on_the_results": {"doubts": ["In r²SCAN, PBEsol and LDA a higher range of η moves the value by over 20%."]}, "run_times": ["relaxations with the learned potential PET-MAD, and not DFT, 4 runs (196 to 208 atoms): 21 to 32 s each on 4 vCPUs (AMD EPYC, Intel Xeon).", "PBEsol relaxation, in VASP, 8 runs (196 to 208 atoms): 1,003 to 8,039 s each on 32 vCPUs (AMD EPYC, Intel Xeon).", "r²SCAN single point with optical matrix elements, in VASP, 6 runs (196 to 208 atoms): 4,201 to 10,337 s each on 32 vCPUs (AMD EPYC, Intel Xeon).", "PBEsol single point with optical matrix elements, in VASP, 6 runs (196 to 208 atoms): 3,017 to 5,240 s each on 32 vCPUs (AMD EPYC).", "LDA single point with optical matrix elements, in VASP, 6 runs (196 to 208 atoms): 4,291 to 6,562 s each on 32 vCPUs (AMD EPYC)."]}